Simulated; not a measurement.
{"formula": "La2Pd2SnP", "space_group": "P-6m2", "property": "Bader charges", "method": {"name": "r²SCAN, with Bader's analysis of the density", "program": "our DFT code", "known_error": "In our tests on over 100 crystals, our DFT code's and VASP's mean charges of an element differed by 0.01 e in the median, and by about 0.3 e at most, in perchlorates, where our DFT code's match a calculation with all the electrons."}, "notes": ["Sites are numbered by element in the order of the structure's list, and are given only where an element's atoms differ by 0.05 e or more.", "A Bader charge is not an oxidation state: in a salt it's usually smaller, and in an alloy it also counts how the atoms share the space.", "Our own script averages the atoms' charges, and gives any maximum of the density on a bond between two like atoms of a non-metal or metalloid to those atoms.", "Electrons between the atoms, as in an electride, count as an atom's unless the density has a maximum there.", "The values leave out spin–orbit coupling."], "structure": {"cell": {"a": 4.439, "c": 8.354}, "sites": [["La", "2g", 0, 0, 0.2303], ["Pd", "1c", "1/3", "2/3", 0], ["Pd", "1f", "2/3", "1/3", 0.5], ["Sn", "1d", "1/3", "2/3", 0.5], ["P", "1e", "2/3", "1/3", 0]], "relaxed_in": "r²SCAN", "starting_structure": "a calculated one from the Open Quantum Materials Database"}, "values": {"mean_charges_e": {"La": 1.64, "Pd": -0.83, "Sn": -0.5, "P": -1.13}, "charges_of_unlike_sites_e": {"Pd1": -0.62, "Pd2": -1.04}, "mean_basin_volumes_Å3": {"La": 22.3, "Pd": 23.3, "Sn": 27.4, "P": 23.9}}, "ground_state": {"method": "r²SCAN", "program": "our DFT code", "energy_above_hull_meV_per_atom": 67, "magnetic_order": "none"}, "run_times": {"this_property": ["Our DFT code, r²SCAN single point with Bader charges (6 atoms, 726 k-points): 30 s on 4 vCPUs (Intel Xeon)."]}}